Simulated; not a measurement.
{"formula": "TmZn", "space_group": "Pm-3m", "property": "surface energy and work function", "of": {"face": "(1 0 0)", "terminations": ["Tm, with Zn at 1.74 Å beneath it as cut", "Zn, with Tm at 1.75 Å beneath it as cut"]}, "method": {"name": "r²SCAN on a slab", "program": "our DFT code", "known_error": "In our r²SCAN tests, work functions were 0.2 eV too low on average and up to 0.7 (37 faces of 16 crystals), and five elements' mean surface energies within 21% of measurement; compounds' are untested."}, "notes": ["The surface stress is rough: in our test on one face of a metal, it went from 0.8 to 1.9 N/m with the mesh and the thickness.", "The cut breaks 32.8 Tm–Zn (3.02 Å) and 8.2 Tm–Tm (3.49 Å) bonds per nm², for the two new faces together.", "The slab's two sides differ, so its energy and stress are their means, and any pair of numbers is in the order of the terminations.", "The slab is bare and stoichiometric. A learned potential (PET-OMat) chose its cut and starting positions, from which r²SCAN relaxed it, with its middle held. A reconstruction may have been missed, and no other thickness was tried.", "The remaining notes are on the crystal's structure and ground state.", "Tm is calculated as trivalent, with its 4f electrons held in the core, so their moment and levels are left out. Its PAW file is pslibrary's, regenerated with an added f projector that was set by agreement with VASP."], "structure": {"cell": {"a": 3.49}, "sites": [["Tm", "1a", 0, 0, 0], ["Zn", "1b", 0.5, 0.5, 0.5]], "relaxed_in": "r²SCAN", "starting_structure": "a measured one from the Crystallography Open Database", "slab": {"atoms": 8, "thickness_A": 14.0, "surface_cell": {"a": 3.49, "b": 3.49, "gamma": 90.0}}}, "values": {"mean_surface_energy_J_per_m2": 1.51, "work_function_eV": [3.19, 4.26], "mean_tensile_surface_stress_averaged_over_directions_N_per_m": 1.1, "outer_atoms_move_out_from_slab_middle_A": [{"Tm": -0.1}, {"Zn": -0.05}]}, "ground_state": {"method": "r²SCAN", "program": "our DFT code", "energy_above_hull_meV_per_atom": 0, "magnetic_order_without_4f_moments": "none"}, "run_times": {"this_property": ["The learned potential PET-OMat, first guess at the structure, which DFT may not use (2 atoms): 7 s on 4 vCPUs (AMD EPYC).", "The learned potential PET-OMat, screening and relaxations of candidate slabs, 3 runs (at most 112 atoms): from 23 s (1 face) to 48 s (7 faces) on 16 vCPUs (AMD EPYC), summing to 95 s.", "Our DFT code, r²SCAN relaxation in a fixed cell, 3 runs (cell with vacuum): from 17 s (16 atoms, 64 k-points, 4 steps) to 60 s (32 atoms, 40 k-points, 4 steps) on 16 vCPUs (AMD EPYC), summing to 97 s.", "Our DFT code, r²SCAN relaxation in a fixed cell (8 atoms, 121 k-points, cell with vacuum, 3 steps): 25 s on 4 vCPUs (AMD EPYC).", "Our DFT code, r²SCAN single point, 3 runs (cell with vacuum): from 15 s (12 atoms, 176 k-points) to 56 s (32 atoms, 77 k-points) on 16 vCPUs (AMD EPYC), summing to 86 s.", "Our DFT code, r²SCAN single point, 5 runs: from 12 s (2 atoms, 4,864 k-points) to 43 s (4 atoms, 2,541 k-points) on 4 vCPUs (AMD EPYC), summing to 2.3 min.", "Together these used 85 vCPU-minutes.", "These runs were for 4 cuts of its faces together."]}}